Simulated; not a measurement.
{"material": "amorphous Ga₆₄Sn₂₈Hf₈ oxide", "family": "amorphous oxide semiconductors", "design": {"base": "Ga", "second": "Hf", "second_percent": 8, "third": "Sn", "third_percent": 28, "fourth": null, "fourth_percent": 0}, "nominal_atomic_percent": {"Ga": 23.88, "Hf": 2.99, "O": 62.69, "Sn": 10.45}, "method": "One cell of this glass, which learned potentials quenched from the melt and DFT then relaxed. One cell's values scatter about the glass's. Springs kept the hot anions from pairing. So fast a quench leaves more disorder than a real glass has, and the composition may really crystallise or unmix. VASP then calculated the cells in r²SCAN+rVV10 at one k-point, without spin. A cell counts as relaxed if no force is over 0.15 eV/Å. A learned potential proposes how the ions follow a strain or a field, and directions in which it slides are pinned. That can leave one cell's modulus a fifth too high. The moduli are Voigt's averages, an upper bound. Neighbours are counted within 1.32 times the cation's usual distance to its three nearest anions, and their means are over the cations. The mean bond length averages each kind of bond's median. The formation energy is from the elements' crystals and molecules, whose runs had their own cutoff and k-meshes, with no correction. The electrons' responses are plain r²SCAN's. The spectrum is of independent electrons on a finer mesh, with the empty bands raised by HSE06's shift. Tauc's line is fitted where α is 30,000 to 200,000 per cm, and no gap is given where it ends well below the cells' lowest transitions. The index is at 633 nm, from ε∞ in a finite field, with that spectrum's dispersion.", "check_against_measurements": {"summary": "Against measurements on dense films and bulk glasses of oxides and oxynitrides, this method's mean error, and its root-mean-square error in a change, were: density 1% low and 5% (45 cases); Young's modulus 18% low and 21% (29 cases); index 1% high and 3% (34 cases); dielectric constant κ 3% low and 37% (76 cases); Tauc gap 13% low and 23% (31 cases, and 1 with no value). Over amorphous materials of all sorts, they were 1% high and 2% for 50 bond lengths, and 1% high and 13% for 53 coordination numbers. No formation energy or thermal conductivity was compared.", "properties": {"density": {"bar": "met", "least_change_taken_as_resolved": "12%"}, "Young's modulus": {"bar": "missed, with an error in a change of 21% (23% among films), against a bar of 11% and 64% for predicting no change", "least_change_taken_as_resolved": "26%"}, "refractive index": {"bar": "missed, with an error in a change of 4.1% among films, against a bar of 3.5% and 19% for predicting no change", "least_change_taken_as_resolved": "7%"}, "dielectric constant κ": {"bar": "missed, with an error in a change of 37% (45% among films), against a bar of 15% and 90% for predicting no change", "least_change_taken_as_resolved": "57%"}, "mean bond length": {"bar": "missed, with an error in a change of 2.7% among films, against a bar of 2% and 22% for predicting no change", "least_change_taken_as_resolved": "4%"}, "mean coordination number": {"bar": "missed, with an error in a change of 13% (15% among films), against a bar of 10% and 69% for predicting no change", "least_change_taken_as_resolved": "17%"}}}, "atoms_in_the_cell": {"Ga": 24, "Hf": 3, "O": 62, "Sn": 10}, "density_g_per_cm3": 6.002, "youngs_modulus_gpa": 126.546, "mean_coordination": 5.108, "mean_bond_length_angstrom": 1.968, "formation_energy_ev_per_atom": -2.063, "bulk_modulus_gpa": 108.863, "shear_modulus_gpa": 48.438, "failures": [], "structure_from_the_learned_potential": {"cubic_cell_side_angstrom": 10.694, "positions_angstrom": {"Ga": [[4.14, 4.965, 6.258], [1.002, 1.684, 4.417], [1.788, 5.7, 0.827], [5.624, 7.58, 4.785], [2.969, 5.339, 3.809], [3.43, 9.936, 4.608], [7.029, 8.529, 7.907], [8.777, 7.602, 3.638], [0.702, 5.631, 8.94], [10.021, 10.24, 5.496], [4.284, 4.893, 9.09], [9.287, 5.6, 0.784], [9.337, 5.948, 6.79], [6.904, 3.725, 7.369], [3.283, 0.786, 1.243], [0.491, 0.346, 9.411], [3.167, 0.02, 7.786], [9.342, 8.361, 10.448], [7.096, 0.754, 5.77], [4.46, 9.311, 10.242], [1.411, 7.529, 5.351], [6.289, 6.941, 0.683], [5.288, 2.018, 9.709], [10.241, 8.468, 7.686]], "Hf": [[2.375, 2.751, 8.852], [1.127, 8.999, 2.237], [4.197, 2.187, 4.044]], "O": [[4.608, 6.031, 4.509], [1.598, 0.947, 8.035], [7.696, 8.961, 2.74], [2.509, 9.85, 1.15], [10.625, 1.399, 5.856], [1.424, 7.282, 1.545], [5.317, 8.543, 1.04], [6.685, 10.399, 7.296], [2.669, 0.982, 4.823], [5.057, 5.788, 10.553], [8.37, 3.995, 3.898], [5.556, 1.377, 5.126], [4.796, 5.997, 7.726], [8.179, 4.226, 0.45], [10.307, 6.527, 10.204], [2.355, 5.672, 9.752], [9.67, 6.671, 5.098], [7.135, 1.468, 9.788], [3.65, 3.394, 10.311], [4.439, 0.492, 2.766], [10.021, 9.419, 1.177], [5.844, 8.006, 6.506], [5.038, 9.1, 3.996], [7.21, 6.807, 4.365], [0.6, 8.963, 6.202], [5.515, 8.31, 9.04], [3.128, 9.177, 8.922], [3.141, 5.101, 2.001], [3.648, 9.65, 6.418], [4.051, 1.492, 8.382], [1.328, 6.027, 4.186], [5.774, 2.704, 0.762], [5.99, 4.302, 5.877], [4.656, 0.402, 0.03], [8.55, 4.496, 7.7], [10.055, 9.078, 3.804], [7.903, 2.073, 6.959], [5.765, 3.616, 8.756], [8.455, 0.275, 4.602], [3.258, 3.852, 4.893], [0.458, 0.589, 2.96], [5.36, 3.548, 3.137], [8.009, 9.355, 9.506], [0.27, 6.657, 7.506], [8.058, 7.11, 0.4], [2.174, 8.751, 4.002], [1.438, 1.512, 10.589], [9.266, 10.043, 7.153], [9.541, 1.663, 1.342], [6.151, 5.739, 2.129], [7.293, 0.705, 1.977], [8.551, 7.49, 7.617], [0.059, 9.246, 9.331], [10.415, 4.336, 5.975], [2.85, 6.889, 6.323], [0.563, 3.756, 8.546], [2.703, 2.261, 2.182], [9.784, 1.51, 8.868], [3.202, 4.02, 7.619], [0.558, 3.247, 3.496], [0.441, 4.391, 0.964], [9.539, 6.215, 2.553]], "Sn": [[9.907, 2.874, 7.225], [4.868, 4.362, 1.289], [4.095, 7.888, 7.542], [9.093, 10.596, 2.606], [6.627, 4.896, 3.977], [5.955, 9.921, 2.376], [7.753, 2.38, 0.795], [0.715, 2.484, 1.582], [8.154, 0.395, 8.496], [10.186, 4.924, 4.054]]}}, "structure_relaxed_by_dft": {"cubic_cell_side_angstrom": 10.667, "positions_angstrom": {"Ga": [[4.111, 4.965, 6.235], [1.016, 1.707, 4.417], [1.781, 5.711, 0.803], [5.63, 7.554, 4.815], [2.954, 5.342, 3.788], [3.484, 9.946, 4.567], [6.981, 8.497, 7.972], [8.765, 7.586, 3.616], [0.72, 5.615, 8.895], [10.018, 10.223, 5.475], [4.247, 4.888, 9.071], [9.261, 5.581, 0.767], [9.297, 5.938, 6.787], [6.871, 3.71, 7.356], [3.262, 0.806, 1.211], [0.496, 0.325, 9.407], [3.132, 0.006, 7.728], [9.335, 8.332, 10.421], [7.066, 0.726, 5.754], [4.256, 9.26, 10.313], [1.433, 7.53, 5.327], [6.263, 6.942, 0.667], [5.282, 1.975, 9.676], [10.222, 8.443, 7.657]], "Hf": [[2.374, 2.726, 8.827], [1.16, 9.016, 2.21], [4.163, 2.19, 4.024]], "O": [[4.595, 6.022, 4.491], [1.57, 0.949, 8.011], [7.701, 8.935, 2.701], [2.59, 9.758, 1.023], [10.589, 1.408, 5.84], [1.382, 7.278, 1.555], [5.267, 8.506, 1.083], [6.653, 10.37, 7.299], [2.666, 0.999, 4.865], [5.037, 5.78, 10.526], [8.357, 3.97, 3.872], [5.528, 1.338, 5.082], [4.806, 5.975, 7.706], [8.165, 4.198, 0.417], [10.304, 6.511, 10.169], [2.381, 5.736, 9.7], [9.645, 6.674, 5.093], [7.136, 1.471, 9.768], [3.595, 3.406, 10.302], [4.361, 0.432, 2.785], [10.029, 9.444, 1.147], [5.841, 7.977, 6.542], [5.105, 9.089, 4.023], [7.206, 6.777, 4.364], [0.631, 8.966, 6.186], [5.437, 8.299, 9.099], [3.036, 9.138, 8.871], [3.128, 5.108, 1.98], [3.66, 9.602, 6.382], [4.03, 1.474, 8.349], [1.314, 6.029, 4.171], [5.744, 2.686, 0.762], [5.97, 4.274, 5.847], [4.654, 0.395, 0.028], [8.523, 4.479, 7.7], [10.073, 9.067, 3.772], [7.884, 2.062, 6.938], [5.724, 3.592, 8.741], [8.444, 0.275, 4.576], [3.221, 3.838, 4.869], [0.529, 0.604, 2.921], [5.341, 3.536, 3.125], [7.982, 9.344, 9.511], [0.284, 6.644, 7.461], [8.041, 7.09, 0.385], [2.211, 8.75, 3.958], [1.473, 1.474, 10.599], [9.237, 10.015, 7.125], [9.517, 1.67, 1.361], [6.16, 5.711, 2.109], [7.262, 0.71, 1.992], [8.52, 7.467, 7.638], [0.07, 9.199, 9.306], [10.386, 4.318, 5.967], [2.856, 6.854, 6.308], [0.563, 3.735, 8.545], [2.729, 2.283, 2.191], [9.765, 1.5, 8.87], [3.168, 4.012, 7.591], [0.559, 3.261, 3.482], [0.448, 4.376, 0.932], [9.512, 6.186, 2.539]], "Sn": [[9.877, 2.86, 7.222], [4.846, 4.351, 1.278], [4.076, 7.86, 7.555], [9.082, 10.573, 2.593], [6.616, 4.877, 3.955], [5.941, 9.891, 2.368], [7.722, 2.372, 0.809], [0.722, 2.489, 1.585], [8.137, 0.391, 8.474], [10.161, 4.923, 4.052]]}}, "run_times": ["melt and quench on the learned potential PET-MAD-S 1.6 (with VASP's single points, to correct its pressure), 5 runs (99 to 102 atoms): 2,095 to 5,019 s each on 16 vCPUs (AMD EPYC, Intel Xeon).", "r²SCAN+rVV10 relaxation in VASP, 6 runs (99 to 102 atoms): 752 to 3,078 s each on 16 vCPUs (AMD EPYC, Intel Xeon).", "r²SCAN response to a field in VASP, 4 runs (99 to 102 atoms): 1,623 to 2,803 s each on 16 vCPUs (AMD EPYC, Intel Xeon).", "r²SCAN+rVV10 force constants in VASP, 4 runs (99 to 102 atoms): 1,640 to 2,325 s each on 16 vCPUs (AMD EPYC, Intel Xeon).", "r²SCAN+rVV10 elastic constants in VASP, 6 runs (99 to 102 atoms): 2,255 to 3,085 s each on 16 vCPUs (AMD EPYC, Intel Xeon).", "HSE06 levels in VASP, 4 runs (99 to 102 atoms): 358 to 703 s each on 16 vCPUs (AMD EPYC, Intel Xeon).", "r²SCAN optical spectrum in VASP, 4 runs (99 to 102 atoms): 1,313 to 2,394 s each on 16 vCPUs (AMD EPYC, Intel Xeon).", "melt and quench on the learned potential PET-MAD-S 1.6 (102 atoms): 4,648 s on 4 vCPUs (Intel Xeon)."]}